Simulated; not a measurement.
{"material": "amorphous SiO₂/largely crystalline HfO₂ with an oxide layer of 75% Sc and 25% C", "family": "dipole layers between amorphous silica and largely crystalline hafnia", "design": {"dopant": "Sc", "codopant": "C", "share": 25}, "added_cations_1e14_per_cm2": {"C": 1.81, "Sc": 5.44}, "method": "Learned potentials made this structure. NEP89 quenched the two films, and PET-MAD relaxed them, and then, with every mass set to 25 u, melted the middle of the stack at 5000 K, held it at 3200 K for 4.5 ps, cooled it to 1400 K in 9 ps and then to 100 K, and relaxed it. r²SCAN at 500 eV (PAW, Γ point, dipole correction) then relaxed it for up to 12 steps, towards 0.12 eV/Å. Atoms tagged 0 stayed where the potentials put them, and those tagged 2 moved as one body. The undoped stacks' and crystalline oxides' values were calculated beforehand in the DFT code, with the same PAW files. A threshold shift is the vacuum step of a blank, which is the same stack with a layer of HfO₂, less this stack's. In trials with C alone, no chain of bonds joined the silica to the hafnia in 12 of 16 cells. The shift of such a cell is that of two separate faces with the oxide between them, and not of a bonded gate stack. About half of the carbon was free CO₂.", "check_against_measurements": "This method missed its check: for six elements, differences between mean shifts were 0.32 V off, where 0.25 was allowed and predicting no change gives 0.44. That supports a large change's direction, and not its size. The other quantities are unchecked. No measured shift was compared for C. Measured with Sc alone, in other stacks: −0.05 V for a whole film of its oxide, with fixed charge taken out (Adachi et al., ECS Transactions 11(4), 157, 2007).", "limits": "There is no silicon channel, gate metal or fixed charge, and the layer was put at the interface by hand. The potentials have no explicit long-range electrostatics. PET-MAD's energies favour large dipoles more than r²SCAN's do, so it probably exaggerates differences between layers. The slab's free faces can set its gap. The melt's height is fixed by an assumed volume for each oxide, which the added thickness mostly repeats.", "note": "This is one small glass. Its step scatters from glass to glass by 0.6 to 1.2 V, depending on the layer, so only the mean of many is a prediction. A state's shares are as the DFT code divides it among the atoms, and another division would give other shares.", "zero_of_the_shifts": "The blank only adds HfO₂ to HfO₂, which should shift nothing, yet its vacuum step lies 0.26 ± 0.05 V from that of the stack with no layer, for an unknown cause. So the zero of these shifts is unsure by about that much, and those from the blank were mostly more negative than the measured ones. This layer's mean shift is negative from the blank and positive from the stack with no layer, so the calculation doesn't show which way it moves a threshold.", "threshold_shift_of_all_cells_V": {"mean": -0.112, "standard_error": 0.085, "cells": 128, "mean_from_the_stack_with_no_layer": 0.152}, "r2SCAN": {"vacuum_step_hafnia_less_silica_eV": -1.14, "slab_gap_eV": 3.87, "highest_filled_state_shares": {"Si": 0.0, "O": 0.94, "Hf": 0.02, "C": 0.02, "Sc": 0.03}, "lowest_empty_state_shares": {"Si": 0.01, "O": 0.3, "Hf": 0.21, "C": 0.0, "Sc": 0.48}, "threshold_shift_V": -0.4, "largest_force_left_eV_per_angstrom": 0.098, "dopants": {"C": {"effective_coordination_number": 2.88, "oxygen_bond_angstrom": 1.276, "share_of_its_oxygens_on_Si": 0.0, "share_of_its_oxygens_on_Hf": 0.67}, "Sc": {"effective_coordination_number": 4.73, "oxygen_bond_angstrom": 2.072, "share_of_its_oxygens_on_Si": 0.33, "share_of_its_oxygens_on_Hf": 0.67}}, "Si_O_Si_bridges": 44, "oxygens_on_one_Si": 9, "O_O_bonds": 0}, "structure_from_the_learned_potentials": {"cell_angstrom": [10.5, 10.5, 30.0], "elements": "Si O Si O O O O Si Si Si O Si Si O O O O O Si O O O Si Si O O Si O O Si Si O Si O O O O O Si O O Si O O O O O Si Si O O O O Si Si O O O O O O Si Si O O O O Si O Si O O O Hf Hf O Hf Hf O Hf Hf O O O O O O O O O Hf Hf Hf O O O O O O O Hf Hf Hf Hf O O O O Hf O O O Hf O O Hf O O O O O Hf O O O O O Hf O O O O Hf O Hf Hf Hf Hf O O O O O Hf O O O C Sc Sc O O O Sc O O Sc C O O O O Sc Sc O", "tags": "111110010000110110011101010101100001001110000101001011000001110010111011222111211211211111222111121211121212111112122212112122121112111112111221111111111111111111111", "positions_angstrom": [[6.537, 6.737, 10.138], [1.751, 8.832, 14.767], [2.175, 4.972, 12.006], [3.252, 10.235, 13.085], [7.26, 0.257, 10.219], [4.228, 0.771, 6.363], [3.615, 0.023, 8.718], [10.431, 6.656, 10.504], [8.544, 1.323, 6.479], [1.654, 8.799, 6.984], [7.317, 7.693, 6.461], [6.32, 3.353, 6.516], [8.158, 5.64, 12.336], [7.394, 3.08, 10.228], [10.498, 6.438, 8.905], [6.683, 5.884, 11.561], [9.028, 6.14, 11.052], [3.289, 8.769, 6.814], [4.272, 9.977, 7.333], [7.117, 8.197, 10.561], [0.57, 10.122, 12.674], [8.482, 6.167, 13.807], [1.027, 1.058, 6.195], [5.904, 2.965, 9.577], [3.034, 5.487, 8.38], [4.943, 1.971, 10.41], [7.544, 6.204, 7.103], [1.061, 5.906, 11.343], [8.376, 9.32, 8.344], [7.471, 0.718, 13.638], [8.409, 2.821, 11.455], [3.107, 3.1, 7.49], [0.102, 6.146, 7.325], [7.594, 2.522, 5.931], [7.888, 10.376, 6.064], [9.919, 2.56, 10.853], [9.104, 5.886, 6.796], [1.35, 9.315, 8.525], [0.992, 2.828, 10.542], [9.877, 0.027, 10.208], [1.671, 3.416, 11.894], [2.081, 4.222, 8.025], [1.308, 1.248, 7.8], [0.946, 4.78, 7.017], [2.177, 1.953, 5.417], [2.616, 5.37, 13.471], [8.712, 1.345, 8.124], [6.757, 9.594, 11.217], [7.343, 9.203, 7.064], [6.665, 4.953, 6.523], [7.794, 1.637, 12.364], [1.139, 9.95, 5.937], [5.162, 9.715, 11.519], [4.106, 5.521, 9.632], [8.544, 0.18, 9.248], [5.803, 9.532, 7.455], [6.145, 2.661, 7.994], [0.892, 7.412, 6.675], [7.179, 6.339, 8.682], [8.45, 4.055, 12.457], [1.184, 3.847, 9.318], [1.738, 10.148, 13.815], [2.012, 0.276, 8.912], [4.918, 3.121, 5.679], [3.478, 5.151, 11.062], [10.025, 1.533, 5.835], [1.998, 1.608, 10.09], [0.487, 9.688, 11.1], [5.274, 4.442, 9.449], [3.613, 2.255, 6.19], [4.933, 6.912, 9.801], [7.268, 9.714, 12.805], [2.023, 9.729, 22.734], [9.029, 8.058, 23.865], [0.29, 5.621, 22.256], [2.111, 3.64, 15.866], [9.069, 2.799, 21.684], [1.906, 1.844, 16.445], [9.038, 4.632, 22.762], [6.37, 3.927, 16.536], [5.383, 7.764, 20.013], [7.28, 6.813, 23.992], [6.644, 1.795, 17.066], [7.289, 1.234, 21.396], [5.527, 1.666, 23.439], [8.631, 0.468, 18.779], [3.676, 8.877, 20.208], [6.781, 6.042, 20.173], [3.738, 6.679, 15.839], [5.104, 10.4, 18.462], [3.77, 0.33, 23.272], [7.271, 0.33, 23.283], [5.526, 8.066, 23.858], [3.685, 6.318, 20.307], [3.783, 3.684, 21.102], [1.298, 9.703, 19.624], [2.059, 1.878, 19.617], [3.781, 9.252, 24.575], [9.351, 9.81, 16.587], [9.03, 1.662, 23.455], [0.021, 4.572, 18.952], [3.202, 0.147, 19.37], [5.845, 7.485, 16.233], [3.79, 5.625, 22.255], [0.551, 6.136, 20.199], [2.028, 1.666, 23.437], [2.086, 7.307, 17.93], [2.018, 7.159, 22.058], [0.011, 0.905, 19.319], [3.677, 1.041, 21.394], [0.364, 3.765, 21.275], [3.744, 1.972, 17.442], [2.043, 2.672, 21.678], [5.54, 4.638, 22.752], [6.695, 4.411, 18.669], [0.268, 0.328, 23.282], [5.52, 7.158, 22.052], [3.779, 6.811, 23.995], [4.559, 9.312, 15.698], [0.275, 9.248, 24.583], [5.242, 7.573, 18.053], [6.786, 0.513, 19.494], [7.269, 9.251, 24.583], [9.228, 7.622, 16.272], [2.039, 4.636, 22.753], [0.28, 6.807, 24.002], [7.314, 3.726, 21.297], [7.294, 5.622, 22.254], [2.051, 4.29, 18.699], [8.345, 3.626, 16.167], [2.613, 10.259, 17.343], [5.528, 9.731, 22.723], [5.076, 9.426, 13.655], [4.443, 4.565, 17.483], [3.879, 3.412, 18.91], [2.737, 8.477, 16.426], [5.599, 2.751, 21.705], [2.025, 8.061, 23.863], [0.138, 5.222, 17.088], [1.66, 0.969, 14.721], [0.181, 1.221, 21.408], [9.032, 7.155, 22.057], [9.023, 9.725, 22.737], [2.028, 7.596, 19.955], [9.546, 2.795, 19.549], [7.351, 8.876, 16.255], [5.412, 4.163, 14.848], [7.378, 5.265, 19.266], [4.412, 5.67, 14.135], [5.091, 0.638, 16.65], [2.03, 9.919, 10.601], [5.453, 7.512, 14.025], [7.002, 5.903, 16.341], [8.683, 1.509, 16.618], [8.611, 5.457, 19.095], [5.418, 2.196, 19.734], [8.977, 5.62, 15.744], [8.699, 8.772, 16.373], [5.949, 0.654, 14.318], [0.181, 1.665, 17.403], [0.022, 8.186, 10.946], [6.697, 9.208, 20.188], [2.388, 5.258, 16.908], [3.715, 0.602, 11.062], [8.543, 0.946, 14.756]]}, "structure_after_r2SCAN": {"cell_angstrom": [10.5, 10.5, 30.0], "elements": "Si O Si O O O O Si Si Si O Si Si O O O O O Si O O O Si Si O O Si O O Si Si O Si O O O O O Si O O Si O O O O O Si Si O O O O Si Si O O O O O O Si Si O O O O Si O Si O O O Hf Hf O Hf Hf O Hf Hf O O O O O O O O O Hf Hf Hf O O O O O O O Hf Hf Hf Hf O O O O Hf O O O Hf O O Hf O O O O O Hf O O O O O Hf O O O O Hf O Hf Hf Hf Hf O O O O O Hf O O O C Sc Sc O O O Sc O O Sc C O O O O Sc Sc O", "tags": "111110010000110110011101010101100001001110000101001011000001110010111011222111211211211111222111121211121212111112122212112122121112111112111221111111111111111111111", "positions_angstrom": [[6.501, 6.821, 10.093], [1.616, 9.214, 14.717], [2.11, 5.034, 11.989], [3.147, 10.564, 13.01], [7.24, 0.326, 10.178], [4.228, 0.771, 6.363], [3.615, 0.023, 8.718], [10.384, 6.698, 10.492], [8.544, 1.323, 6.479], [1.654, 8.799, 6.984], [7.317, 7.693, 6.461], [6.32, 3.353, 6.516], [8.069, 5.793, 12.255], [7.45, 3.242, 10.139], [10.498, 6.438, 8.905], [6.589, 5.948, 11.502], [8.892, 6.414, 10.988], [3.289, 8.769, 6.814], [4.272, 9.977, 7.333], [7.014, 8.296, 10.56], [0.484, 10.324, 12.587], [8.293, 6.362, 13.721], [1.027, 1.058, 6.195], [5.938, 3.049, 9.561], [3.034, 5.487, 8.38], [5.008, 2.066, 10.432], [7.544, 6.204, 7.103], [0.817, 5.739, 11.364], [8.376, 9.32, 8.344], [7.363, 0.979, 13.541], [8.451, 2.984, 11.378], [3.107, 3.1, 7.49], [0.102, 6.146, 7.325], [7.594, 2.522, 5.931], [7.888, 10.376, 6.064], [9.958, 2.624, 10.846], [9.104, 5.886, 6.796], [1.35, 9.315, 8.525], [1.028, 2.876, 10.544], [9.867, 0.019, 10.183], [1.785, 3.427, 11.876], [2.081, 4.222, 8.025], [1.308, 1.248, 7.8], [0.946, 4.78, 7.017], [2.177, 1.953, 5.417], [2.5, 5.558, 13.428], [8.712, 1.345, 8.124], [6.674, 9.708, 11.193], [7.343, 9.203, 7.064], [6.665, 4.953, 6.523], [7.779, 1.82, 12.253], [1.139, 9.95, 5.937], [5.076, 9.85, 11.459], [4.083, 5.593, 9.619], [8.544, 0.18, 9.248], [5.803, 9.532, 7.455], [6.145, 2.661, 7.994], [0.892, 7.412, 6.675], [7.179, 6.339, 8.682], [8.524, 4.245, 12.349], [1.19, 3.885, 9.317], [1.629, 10.489, 13.727], [2.012, 0.276, 8.912], [4.918, 3.121, 5.679], [3.379, 5.364, 11.04], [10.025, 1.533, 5.835], [2.01, 1.667, 10.045], [0.5, 9.738, 11.073], [5.226, 4.487, 9.467], [3.613, 2.255, 6.19], [4.91, 6.986, 9.711], [7.167, 9.933, 12.777], [1.651, 10.428, 22.554], [8.657, 8.757, 23.685], [-0.082, 6.32, 22.076], [1.761, 4.082, 15.769], [8.69, 3.484, 21.508], [1.604, 2.265, 16.263], [8.666, 5.331, 22.582], [6.063, 4.325, 16.506], [5.032, 8.48, 19.838], [6.907, 7.512, 23.812], [6.315, 2.194, 17.065], [6.939, 1.936, 21.214], [5.155, 2.365, 23.259], [8.318, 1.085, 18.651], [3.309, 9.536, 20.093], [6.474, 6.768, 19.981], [3.478, 7.102, 15.703], [4.752, 10.945, 18.388], [3.398, 1.029, 23.092], [6.899, 1.029, 23.103], [5.154, 8.765, 23.678], [3.327, 6.991, 20.144], [3.415, 4.36, 20.943], [0.964, 10.357, 19.428], [1.694, 2.53, 19.455], [3.409, 9.951, 24.395], [9.093, 10.181, 16.61], [8.657, 2.361, 23.275], [-0.332, 5.219, 18.819], [2.86, 0.788, 19.236], [5.607, 7.93, 16.144], [3.418, 6.324, 22.075], [0.162, 6.821, 20.036], [1.656, 2.365, 23.257], [1.748, 7.829, 17.799], [1.646, 7.858, 21.878], [-0.315, 1.525, 19.178], [3.304, 1.721, 21.221], [-0.016, 4.459, 21.093], [3.386, 2.481, 17.357], [1.663, 3.369, 21.51], [5.168, 5.338, 22.572], [6.32, 5.054, 18.581], [-0.104, 1.027, 23.102], [5.148, 7.857, 21.872], [3.407, 7.51, 23.815], [4.387, 9.756, 15.583], [-0.097, 9.947, 24.403], [4.764, 8.196, 17.876], [6.447, 1.19, 19.31], [6.897, 9.95, 24.403], [8.869, 8.026, 16.111], [1.666, 5.335, 22.573], [-0.092, 7.506, 23.821], [6.947, 4.425, 21.118], [6.922, 6.321, 22.074], [1.688, 4.951, 18.587], [8.029, 4.017, 16.14], [2.421, 10.773, 17.154], [5.156, 10.43, 22.543], [4.957, 9.761, 13.584], [4.098, 5.051, 17.324], [3.465, 3.988, 18.768], [2.598, 8.916, 16.379], [5.236, 3.446, 21.531], [1.653, 8.76, 23.683], [-0.168, 5.733, 16.917], [1.496, 1.367, 14.531], [-0.177, 1.914, 21.245], [8.66, 7.854, 21.877], [8.651, 10.424, 22.557], [1.672, 8.232, 19.788], [9.203, 3.45, 19.358], [7.059, 9.352, 16.201], [5.172, 4.432, 14.79], [7.028, 5.944, 19.085], [4.253, 5.998, 14.109], [4.707, 1.084, 16.573], [2.031, 9.997, 10.574], [5.303, 7.849, 13.994], [6.66, 6.295, 16.234], [8.383, 1.919, 16.545], [8.25, 6.125, 18.823], [5.042, 2.828, 19.574], [8.668, 6.006, 15.671], [8.407, 9.19, 16.313], [5.814, 1.022, 14.114], [-0.115, 2.119, 17.23], [0.201, 8.188, 10.98], [6.383, 9.88, 20.04], [2.017, 5.756, 16.722], [3.685, 0.786, 11.025], [8.372, 1.262, 14.705]]}, "run_times": ["melt and quench of 2 cells with the learned potential PET-MAD, 64 runs (165 atoms): 2,082 to 5,912 s each on 4 vCPUs (AMD EPYC, Intel Xeon).", "r²SCAN relaxation, 128 runs (165 atoms): 123 to 1,053 s each on 16 vCPUs (AMD EPYC, Intel Xeon).", "HSE06 single point, 4 runs (165 atoms): 531 to 640 s each on 16 vCPUs (AMD EPYC, Intel Xeon)."]}